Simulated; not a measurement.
{"formula": "VCo7", "space_group": "P-6m2", "property": "magnetocrystalline anisotropy and orbital moments", "method": {"name": "r²SCAN with spin–orbit coupling, in the projected form, by second variation, summed by tetrahedra, without the spins' canting", "program": "dft", "known_error": "On 20 ferromagnetic metals in our tests, given their measured structures and orders, it had the measured easy direction for 16 and the anisotropy constant within a factor of two for 10, but another order can reverse its sign. r²SCAN has no unique form for spins that can tilt. On 60 random magnets with small cells, in the DFT code but with smearing, older PAW data and coarser k-meshes, the spin–orbit part in its multicollinear form, which we trust less, differed from the projected form's by a median of 21%, and had the other sign for 6."}, "notes": ["The anisotropy field is 2K/M, the magnetic hardness is √(K/μ₀M²), and the bound on the energy product is for a coercivity as large as that field.", "The anisotropy is for 0 K, and includes the dipolar energy. We haven't tested the orbital moments against measurements.", "The remaining notes are on the crystal's structure and ground state.", "r²SCAN puts the magnetic metals Cr, Fe and Co too low in energy beside many of their compounds, so one that has been made can seem unstable, most of all where that element is among its competing phases.", "r²SCAN can give a metal moments that are too large, or that the real one lacks, and can choose the wrong order."], "values": {"anisotropy_constant_MJ_per_m3": 0.82, "anisotropy_energy_meV_per_magnetic_atom": 0.056, "easy_axis": "c", "direction_is_clear_of_the_k_point_error": true, "anisotropy_field_T": 1.7, "magnetic_hardness_parameter": 0.85, "bound_on_the_energy_product_kJ_per_m3": 286, "spin_magnetisation_T": 1.2, "orbital_moments_μB": {"spins along c": {"V": -0.022, "Co1": 0.093, "Co2": 0.074, "Co3": 0.082}, "spins along a": {"V": -0.023, "Co1": 0.085, "Co2": 0.076, "Co3": 0.071}}}, "structure": {"cell": {"a": 4.993, "c": 4.021}, "sites": [["V", "1a", 0, 0, 0], ["Co", "1d", "1/3", "2/3", 0.5], ["Co", "3j", 0.4995, 0.5005, 0], ["Co", "3k", 0.8299, 0.1701, 0.5]], "relaxed_in": "r²SCAN", "starting_structure": "a calculated one from the Alexandria database"}, "ground_state": {"method": "r²SCAN", "program": "dft", "energy_above_hull_meV_per_atom": 66, "magnetic_order": "ferrimagnetic"}, "notes_on_the_results": {"notes": ["In the calculated order, spins are parallel out to 2.47 Å, and opposed in all of the Co3–V pairs at 2.49 Å and in none of the Co2–Co2 pairs at 2.50 Å. An element's sites are numbered as they come in the structure. The real crystal's pattern can be another.", "Spin–orbit coupling is added to the collinear state by second variation. In r²SCAN the spin moments within atomic spheres are V −1.58, Co1 1.93, Co2 1.64, Co3 1.62 μB. The magnetic atoms are taken to be those of V, Co1, Co2 and Co3.", "The easy axis is c. Spins at right angles to it, along a, cost 0.056 meV per magnetic atom more, so K = 0.82 MJ/m³, to within about 0.05 from the k-points and how they are summed.", "In meV per magnetic atom, the energy along a less that along c is made of +0.049 from spin–orbit coupling in second variation with smearing, +0.004 from removing the smearing and +0.002 from the dipolar fields between the atoms (without a sample's shape). Half the change in each element's spin–orbit energy is V −0.002, Co +0.050. That splits what two elements cause together equally between them, and would add up to the first part if second order were exact.", "Orbital moments are means over a site's atoms, projected on orthogonalised (Löwdin) atomic orbitals, in second variation, and positive where parallel to the atom's spin.", "The dipolar part is summed over the spin density of the run without spin–orbit coupling. It leaves out each atom's field on itself, taking an atom to be all the points that lie nearest to it.", "In its projected form, r²SCAN sees the spin density only along the direction that is being tested, so a tilt of the spins away from that direction has no exchange field. Symmetry lets the spins cant when they lie along some of these directions. The projected form leaves out the energy of that canting, which can exceed the whole anisotropy, and reverse its sign.", "The finest k-mesh has 15,552 points. The directions' energies are summed on it by tetrahedra, which have no smearing but converge more slowly with the k-mesh. The density, the spin and orbital moments and the elements' shares have a Gaussian smearing of 0.1 eV. The PAW data and the cutoff, of 561 eV, are the defaults of the DFT code."]}, "run_times": {"this_property": ["r²SCAN single point (8 atoms, 576 k-points, spin-polarised): 46 s on 4 vCPUs (Intel Xeon).", "NumPy and SciPy, dipolar sum over the spin density: 4 s on 4 vCPUs (Intel Xeon).", "r²SCAN single point with force-theorem magnetic anisotropy, continued from the converged state, 2 runs (8 atoms, 576 k-points, spin-polarised): 5.4 min (4,608-point k-mesh for the non-self-consistent bands) and 21 min (15,552-point k-mesh for the non-self-consistent bands) on 4 vCPUs (Intel Xeon).", "Together these used 1.8 vCPU-hours."]}}